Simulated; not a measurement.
{"formula": "TiMo3N4", "space_group": "Pm-3m", "property": "surface energy and work function", "of": {"face": "(2 1 0)", "terminations": ["half a plane of Mo2N2, with TiMoN2 at 0.96 Å beneath it as cut", "half a plane of Mo2N2, with TiMoN2 at 0.97 Å beneath it as cut"]}, "method": {"name": "r²SCAN on a slab", "program": "dft"}, "notes": ["Those differ slightly, which adds to the error of any difference between the runs, and can by itself fail a check.", "The cut leaves half of one plane on each side, and a face that ends in a whole plane can have very different values.", "The cut breaks 24.0 Mo–Mo (3.05 to 3.06 Å), 24.0 Ti–Mo (3.05 to 3.06 Å), 21.6 Mo–N (2.16 Å) and 7.2 Ti–N (2.16 Å) bonds per nm², for the two new faces together.", "The slab's two sides differ, so its energy and stress are their means, and any pair of numbers is in the order of the terminations.", "The slab is bare and stoichiometric. A learned potential (PET-OMat) chose its cut and starting positions, from which r²SCAN relaxed it, with its middle held."], "caution": "Some of these results are doubtful; see the notes after them.", "values": {"mean_surface_energy_J_per_m2": null, "work_function_eV": null}, "structure": {"cell": {"a": 4.32}, "sites": [["Ti", "1a", 0, 0, 0], ["Mo", "3c", 0, 0.5, 0.5], ["N", "1b", 0.5, 0.5, 0.5], ["N", "3d", 0.5, 0, 0]], "relaxed_in": "r²SCAN", "starting_structure": "an ordered model of a disordered alloy, made by putting other elements into a structure from the Materials Project or the Crystallography Open Database and relaxing it with the learned potential PET-OMat", "slab": {"atoms": 48, "thickness_A": 11.6, "surface_cell": {"a": 4.32, "b": 9.65, "gamma": 90.0}}}, "ground_state": {"method": "r²SCAN", "program": "dft", "energy_above_hull_meV_per_atom": 311, "magnetic_order": "ferrimagnetic"}, "notes_on_the_results": {"notes": ["The slab, or the cell that it's set against, may not have kept the crystal's state of spins and orbitals. So its figures are unreliable, and none is given as a value.", "The remaining notes are on the crystal's structure and ground state.", "Only some starts reach its moments, and DFT often gives such a metal moments that the real one lacks, so this one's may not be real."], "on_the_method": {"known_error": "None applies, since it gives no value."}}, "run_times": {"this_property": ["The learned potential PET-OMat, first guess at the structure, which DFT may not use (8 atoms): 9 s on 4 vCPUs (Intel Xeon).", "The learned potential PET-OMat, screening and relaxations of candidate slabs, 3 runs (at most 96 atoms): from 57 s (1 face) to 2.2 min (7 faces) on 16 vCPUs, summing to 4.5 min.", "r²SCAN relaxation in a fixed cell, 4 runs (spin-polarised, cell with vacuum): from 58 s (24 atoms, 81 k-points, 6 steps) to 4.5 min (48 atoms, 36 k-points, 10 steps) on 16 vCPUs (AMD EPYC), summing to 12 min.", "r²SCAN single point, 7 runs (spin-polarised): from 15 s (8 atoms, 2,704 k-points) to 4.3 min (48 atoms, 78 k-points, cell with vacuum) on 16 vCPUs (AMD EPYC), summing to 14 min.", "r²SCAN relaxation in a fixed cell, with its SCF unconverged (48 atoms, 36 k-points, spin-polarised, cell with vacuum, 2 steps): 44 min on 16 vCPUs (AMD EPYC).", "r²SCAN relaxation in a fixed cell (48 atoms, 36 k-points, spin-polarised, cell with vacuum, 10 steps): 89 min on 32 vCPUs (Intel Xeon).", "Together these used 67 vCPU-hours.", "These runs were for 4 cuts of its faces together."]}}